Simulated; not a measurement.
{"series": "Monolayers with Mn on the site of a cation beside H as an adatom", "what_changes": "the host", "about": "These values are gathered from the members' own records, and the series may have further members that aren't given here. A pair of members is compared in the methods that have both. The methods disagree on it if two put it in opposite orders, each by more than any stated margin, and it's otherwise too close to tell if one is within that margin. Signs are counted likewise. A percentage is null where the mean size is within the margin. Agreement between methods doesn't show that they're right.", "quantities": [{"quantity": "the neutral defect's formation energy, with every element from its own phase, in eV", "methods_and_checks": ["Plane-wave DFT, of single defects or pairs in free-standing monolayers, in cells of 72 to 252 sites at Γ, with no spin–orbit coupling. Each charge's lowest shape and spin was searched for, and charged cells are corrected to a lone defect. HSE06, r²SCAN+rVV10 and rev-vdW-DF2 are relaxed on their own lattices. The screened hybrid, whose exact exchange follows the sheet's screening, is a single point on HSE06's structure. X_Y is X on a site of Y, v a vacancy, ad an adatom and i an interstitial. The levels missed their lab check, by about 15% of the gap against 12 that were measured on substrates, and ordered those no better than chance. HSE06's type of doping was right in 24 of 26 cases. No formation energy was checked against a measurement."], "members": [{"member": "Mn_W–H_ad in WS₂", "note": "Its reservoir is a metal that HSE06 suits poorly.", "HSE06": 2.89, "r²SCAN+rVV10": 2.26, "rev-vdW-DF2": 2.52}, {"member": "Mn_W–H_ad in WSe₂", "note": "Its reservoir is a metal that HSE06 suits poorly. At the charge 0 the same atoms were 0.4 eV lower as another defect, in HSE06, which isn't counted.", "HSE06": 2.39, "r²SCAN+rVV10": 1.89, "rev-vdW-DF2": 2.24}, {"member": "Mn_Mo–H_ad in MoSe₂", "note": "Its reservoir is a metal that HSE06 suits poorly. At the charge 0 the same atoms were 0.1 eV lower as another defect, in r²SCAN+rVV10, which isn't counted.", "HSE06": 2.56, "r²SCAN+rVV10": 2.14, "rev-vdW-DF2": 2.48}, {"member": "Mn_Mo–H_ad in MoTe₂", "note": "Its reservoir is a metal that HSE06 suits poorly. At the charge 0 the same atoms were 0.5 eV lower as another defect, in HSE06, which isn't counted.", "HSE06": 1.72, "r²SCAN+rVV10": 1.55, "rev-vdW-DF2": 2.02}], "agreement": {"margin": 0.1, "all methods": {"on_each_member's_sign": {"agree": 4, "disagree": 0}, "on_each_pair's_order": {"agree": 5, "disagree": 0, "too_close_to_tell": 1}}, "r²SCAN+rVV10 against HSE06": {"on_each_member's_sign": {"agree": 4, "disagree": 0}, "on_each_pair's_order": {"agree": 6, "disagree": 0}, "mean_difference": -0.43, "mean_absolute_difference_as_percent_of_the_mean_size": 18.0, "mean_absolute_difference_in_changes_between_members_as_percent_of_their_mean_size": 39.7}, "rev-vdW-DF2 against HSE06": {"on_each_member's_sign": {"agree": 4, "disagree": 0}, "on_each_pair's_order": {"agree": 5, "disagree": 0, "too_close_to_tell": 1}, "mean_difference": -0.075, "mean_absolute_difference_as_percent_of_the_mean_size": 9.4, "mean_absolute_difference_in_changes_between_members_as_percent_of_their_mean_size": 56.5}}}, {"quantity": "the (+1/0) level, in eV above the middle of each method's own gap", "methods_and_checks": ["Plane-wave DFT, of single defects or pairs in free-standing monolayers, in cells of 72 to 252 sites at Γ, with no spin–orbit coupling. Each charge's lowest shape and spin was searched for, and charged cells are corrected to a lone defect. HSE06, r²SCAN+rVV10 and rev-vdW-DF2 are relaxed on their own lattices. The screened hybrid, whose exact exchange follows the sheet's screening, is a single point on HSE06's structure. X_Y is X on a site of Y, v a vacancy, ad an adatom and i an interstitial. The levels missed their lab check, by about 15% of the gap against 12 that were measured on substrates, and ordered those no better than chance. HSE06's type of doping was right in 24 of 26 cases. No formation energy was checked against a measurement."], "members": [{"member": "Mn_W–H_ad in WS₂", "note": "HSE06's gap is 2.36 eV.", "HSE06": -0.62, "screened hybrid": -0.58, "r²SCAN+rVV10": -0.56, "rev-vdW-DF2": -0.45}, {"member": "Mn_W–H_ad in WSe₂", "note": "HSE06's gap is 2.08 eV. At the charge +1 the same atoms were 0.4 eV lower as another defect, in r²SCAN+rVV10's rough search, which isn't counted. At the charge 0 the same atoms were 0.4 eV lower as another defect, in HSE06, which isn't counted.", "HSE06": -0.59, "screened hybrid": -0.57, "r²SCAN+rVV10": -0.56, "rev-vdW-DF2": -0.49}, {"member": "Mn_Mo–H_ad in MoSe₂", "note": "HSE06's gap is 1.98 eV. At the charge +1 the same atoms were 0.3 eV lower as another defect, in r²SCAN+rVV10's rough search, which isn't counted. At the charge 0 the same atoms were 0.1 eV lower as another defect, in r²SCAN+rVV10, which isn't counted.", "HSE06": -0.48, "screened hybrid": -0.45, "r²SCAN+rVV10": -0.45, "rev-vdW-DF2": -0.39}, {"member": "Mn_Mo–H_ad in MoTe₂", "note": "HSE06's gap is 1.57 eV. At the charge +1 the same atoms were 0.7 eV lower as another defect, in r²SCAN+rVV10's rough search, which isn't counted. At the charge 0 the same atoms were 0.5 eV lower as another defect, in HSE06, which isn't counted.", "HSE06": -0.46, "screened hybrid": -0.39, "r²SCAN+rVV10": -0.4, "rev-vdW-DF2": -0.37}], "agreement": {"margin": 0.1, "all methods": {"on_each_member's_sign": {"agree": 4, "disagree": 0}, "on_each_pair's_order": {"agree": 1, "disagree": 0, "too_close_to_tell": 5}}, "screened hybrid against HSE06": {"on_each_member's_sign": {"agree": 4, "disagree": 0}, "on_each_pair's_order": {"agree": 4, "disagree": 0, "too_close_to_tell": 2}, "mean_difference": 0.04, "mean_absolute_difference_as_percent_of_the_mean_size": 7.4, "mean_absolute_difference_in_changes_between_members_as_percent_of_their_mean_size": null}, "r²SCAN+rVV10 against HSE06": {"on_each_member's_sign": {"agree": 4, "disagree": 0}, "on_each_pair's_order": {"agree": 4, "disagree": 0, "too_close_to_tell": 2}, "mean_difference": 0.045, "mean_absolute_difference_as_percent_of_the_mean_size": 8.4, "mean_absolute_difference_in_changes_between_members_as_percent_of_their_mean_size": null}, "rev-vdW-DF2 against HSE06": {"on_each_member's_sign": {"agree": 4, "disagree": 0}, "on_each_pair's_order": {"agree": 1, "disagree": 0, "too_close_to_tell": 5}, "mean_difference": 0.112, "mean_absolute_difference_as_percent_of_the_mean_size": 20.9, "mean_absolute_difference_in_changes_between_members_as_percent_of_their_mean_size": null}}}, {"quantity": "the (0/-1) level, in eV above the middle of each method's own gap", "methods_and_checks": ["Plane-wave DFT, of single defects or pairs in free-standing monolayers, in cells of 72 to 252 sites at Γ, with no spin–orbit coupling. Each charge's lowest shape and spin was searched for, and charged cells are corrected to a lone defect. HSE06, r²SCAN+rVV10 and rev-vdW-DF2 are relaxed on their own lattices. The screened hybrid, whose exact exchange follows the sheet's screening, is a single point on HSE06's structure. X_Y is X on a site of Y, v a vacancy, ad an adatom and i an interstitial. The levels missed their lab check, by about 15% of the gap against 12 that were measured on substrates, and ordered those no better than chance. HSE06's type of doping was right in 24 of 26 cases. No formation energy was checked against a measurement."], "members": [{"member": "Mn_W–H_ad in WS₂", "note": "HSE06's gap is 2.36 eV.", "HSE06": 0.39, "screened hybrid": 0.43, "r²SCAN+rVV10": 0.45, "rev-vdW-DF2": 0.57}, {"member": "Mn_W–H_ad in WSe₂", "note": "HSE06's gap is 2.08 eV. At the charge 0 the same atoms were 0.4 eV lower as another defect, in HSE06, which isn't counted. At the charge -1 the same atoms were 0.3 eV lower as another defect, in r²SCAN+rVV10's rough search, which isn't counted.", "HSE06": 0.27, "screened hybrid": 0.29, "r²SCAN+rVV10": 0.3, "rev-vdW-DF2": 0.38}, {"member": "Mn_Mo–H_ad in MoSe₂", "note": "HSE06's gap is 1.98 eV. At the charge 0 the same atoms were 0.1 eV lower as another defect, in r²SCAN+rVV10, which isn't counted.", "HSE06": 0.28, "screened hybrid": 0.33, "r²SCAN+rVV10": 0.33, "rev-vdW-DF2": 0.4}, {"member": "Mn_Mo–H_ad in MoTe₂", "note": "HSE06's gap is 1.57 eV. At the charge 0 the same atoms were 0.5 eV lower as another defect, in HSE06, which isn't counted. At the charge -1 the same atoms were 0.4 eV lower as another defect, in r²SCAN+rVV10's rough search, which isn't counted.", "HSE06": 0.07, "screened hybrid": 0.15, "r²SCAN+rVV10": 0.16, "rev-vdW-DF2": 0.23}], "agreement": {"margin": 0.1, "all methods": {"on_each_member's_sign": {"agree": 3, "disagree": 0, "too_close_to_tell": 1}, "on_each_pair's_order": {"agree": 4, "disagree": 0, "too_close_to_tell": 2}}, "screened hybrid against HSE06": {"on_each_member's_sign": {"agree": 3, "disagree": 0, "too_close_to_tell": 1}, "on_each_pair's_order": {"agree": 4, "disagree": 0, "too_close_to_tell": 2}, "mean_difference": 0.0475, "mean_absolute_difference_as_percent_of_the_mean_size": 18.8, "mean_absolute_difference_in_changes_between_members_as_percent_of_their_mean_size": 19.6}, "r²SCAN+rVV10 against HSE06": {"on_each_member's_sign": {"agree": 3, "disagree": 0, "too_close_to_tell": 1}, "on_each_pair's_order": {"agree": 5, "disagree": 0, "too_close_to_tell": 1}, "mean_difference": 0.0575, "mean_absolute_difference_as_percent_of_the_mean_size": 22.8, "mean_absolute_difference_in_changes_between_members_as_percent_of_their_mean_size": 19.6}, "rev-vdW-DF2 against HSE06": {"on_each_member's_sign": {"agree": 3, "disagree": 0, "too_close_to_tell": 1}, "on_each_pair's_order": {"agree": 5, "disagree": 0, "too_close_to_tell": 1}, "mean_difference": 0.142, "mean_absolute_difference_as_percent_of_the_mean_size": 56.4, "mean_absolute_difference_in_changes_between_members_as_percent_of_their_mean_size": 25.8}}}]}